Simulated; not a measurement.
{"material": "amorphous SiO₂/largely crystalline HfO₂ with an oxide layer of 50% Tl and 50% Y", "family": "dipole layers between amorphous silica and largely crystalline hafnia", "design": {"dopant": "Y", "codopant": "Tl", "share": 50}, "added_cations_1e14_per_cm2": {"Tl": 3.63, "Y": 3.63}, "method": "Learned potentials made this structure. NEP89 quenched the two films, and PET-MAD relaxed them, and then, with every mass set to 25 u, melted the middle of the stack at 5000 K, held it at 3200 K for 4.5 ps, cooled it to 1400 K in 9 ps and then to 100 K, and relaxed it. r²SCAN at 500 eV (PAW, Γ point, dipole correction) then relaxed it for up to 12 steps, towards 0.12 eV/Å. Atoms tagged 0 stayed where the potentials put them, and those tagged 2 moved as one body. The undoped stacks' and crystalline oxides' values were calculated beforehand in the DFT code, with the same PAW files. A threshold shift is the vacuum step of a blank, which is the same stack with a layer of HfO₂, less this stack's.", "check_against_measurements": "This method missed its check: for six elements, differences between mean shifts were 0.32 V off, where 0.25 was allowed and predicting no change gives 0.44. That supports a large change's direction, and not its size. The other quantities are unchecked. No measured shift was compared for Tl. Measured with Y alone, in other stacks: −0.14 V for 0.1 nm of its oxide, and −0.22 V for 0.7 nm (Zheng et al., IEEE Transactions on Electron Devices, 2022).", "limits": "There is no silicon channel, gate metal or fixed charge, and the layer was put at the interface by hand. The potentials have no explicit long-range electrostatics. PET-MAD's energies favour large dipoles more than r²SCAN's do, so it probably exaggerates differences between layers. The slab's free faces can set its gap. The melt's height is fixed by an assumed volume for each oxide, which the added thickness mostly repeats.", "note": "This is one small glass. Its step scatters from glass to glass by 0.6 to 1.2 V, depending on the layer, so only the mean of many is a prediction. A state's shares are as the DFT code divides it among the atoms, and another division would give other shares.", "zero_of_the_shifts": "The blank only adds HfO₂ to HfO₂, which should shift nothing, yet its vacuum step lies 0.26 ± 0.05 V from that of the stack with no layer, for an unknown cause. So the zero of these shifts is unsure by about that much, and those from the blank were mostly more negative than the measured ones.", "threshold_shift_of_all_cells_V": {"mean": -0.823, "standard_error": 0.08, "cells": 124, "mean_from_the_stack_with_no_layer": -0.56}, "r2SCAN": {"vacuum_step_hafnia_less_silica_eV": -0.754, "slab_gap_eV": 3.317, "highest_filled_state_shares": {"Si": 0.02, "O": 0.57, "Hf": 0.01, "Y": 0.01, "Tl": 0.4}, "lowest_empty_state_shares": {"Si": 0.03, "O": 0.4, "Hf": 0.02, "Y": 0.05, "Tl": 0.51}, "threshold_shift_V": -0.851, "largest_force_left_eV_per_angstrom": 0.099, "dopants": {"Tl": {"effective_coordination_number": 4.23, "oxygen_bond_angstrom": 2.697, "share_of_its_oxygens_on_Si": 0.68, "share_of_its_oxygens_on_Hf": 0.32}, "Y": {"effective_coordination_number": 5.59, "oxygen_bond_angstrom": 2.294, "share_of_its_oxygens_on_Si": 0.31, "share_of_its_oxygens_on_Hf": 0.69}}, "Si_O_Si_bridges": 44, "oxygens_on_one_Si": 8, "O_O_bonds": 0}, "structure_from_the_learned_potentials": {"cell_angstrom": [10.5, 10.5, 29.0], "elements": "Si Si O O Si O O Si O Si Si Si O O O O Si Si O O O O Si O O O O O Si O Si O O O O O Si O Si O Si O O O O O O O O O Si O Si Si Si Si O Si O O O O O Si Si O O O O O O Si O Hf O Hf O O O O O O O O O Hf O Hf Hf O O O O O O Hf Hf O Hf Hf O O O O O O Hf Hf O Hf Hf Hf O O Hf O Hf O O Hf O Hf O O Hf Hf O Hf O O O O O O Hf O O O O Hf O Hf O O O O Y O O Tl Y Y O O Tl O Tl Y Tl O", "tags": "0110000100011010001011010101101001010110101110000001011100011110110101012221211111212112122112121111211222211121222122222222121122211122112211111111111111111111", "positions_angstrom": [[4.136, 7.156, 6.291], [7.388, 10.27, 12.19], [7.957, 2.897, 11.38], [8.192, 3.64, 8.61], [0.783, 10.255, 5.943], [3.46, 0.611, 8.975], [5.888, 6.121, 8.51], [3.833, 6.636, 11.635], [10.328, 5.417, 7.888], [1.398, 2.364, 6.437], [1.23, 7.497, 5.862], [7.483, 9.471, 15.204], [7.94, 9.49, 10.851], [1.045, 3.868, 6.013], [2.552, 2.889, 9.981], [9.166, 0.664, 8.808], [3.33, 0.616, 7.368], [4.938, 7.411, 8.907], [4.475, 6.587, 13.082], [4.761, 0.127, 6.829], [4.716, 2.243, 13.477], [8.522, 5.328, 13.412], [5.347, 4.935, 7.488], [3.396, 0.939, 11.575], [4.253, 4.158, 8.397], [7.122, 9.445, 13.583], [7.31, 9.97, 7.044], [1.196, 6.568, 9.928], [9.03, 8.311, 10.651], [4.71, 5.647, 6.172], [8.772, 3.584, 10.138], [0.608, 2.029, 7.818], [0.932, 1.259, 5.308], [1.111, 0.683, 10.082], [3.703, 7.352, 7.85], [3.592, 5.153, 10.905], [5.804, 9.42, 7.112], [4.969, 2.871, 10.798], [9.145, 5.88, 12.089], [8.168, 1.87, 6.663], [0.005, 1.49, 9.208], [9.794, 10.191, 6.54], [8.673, 0.709, 12.538], [6.05, 0.604, 11.808], [2.469, 7.527, 11.92], [0.265, 6.257, 5.419], [1.03, 7.616, 7.492], [5.348, 8.243, 6.044], [2.071, 10.156, 6.962], [5.714, 8.797, 8.616], [7.937, 3.423, 7.036], [10.154, 2.762, 10.108], [8.584, 0.428, 7.286], [2.627, 1.262, 10.188], [3.889, 3.828, 9.985], [1.002, 7.28, 11.379], [6.418, 3.913, 6.859], [10.377, 4.962, 6.326], [2.784, 7.264, 5.434], [4.615, 7.452, 10.47], [0.044, 8.601, 11.288], [9.099, 5.054, 10.685], [7.48, 2.556, 14.035], [0.256, 6.779, 8.657], [4.828, 1.684, 11.982], [8.37, 7.224, 11.65], [2.973, 2.084, 6.738], [9.431, 7.669, 9.189], [0.846, 8.879, 5.092], [0.243, 6.213, 12.349], [8.918, 4.305, 6.081], [8.531, 2.301, 12.828], [3.519, 0.271, 23.844], [10.139, 7.269, 22.38], [6.005, 2.019, 22.08], [6.862, 5.75, 20.062], [6.003, 5.518, 22.088], [3.152, 5.446, 18.544], [7.937, 3.867, 19.539], [5.169, 6.989, 20.278], [2.78, 2.85, 19.174], [8.884, 10.247, 15.526], [0.754, 9.017, 22.088], [3.911, 3.684, 16.427], [0.751, 5.52, 22.094], [6.554, 6.312, 16.567], [5.392, 3.663, 20.266], [2.226, 2.02, 23.472], [5.874, 10.064, 18.058], [8.768, 3.768, 23.849], [8.728, 2.024, 21.885], [10.182, 8.851, 18.038], [0.908, 0.194, 16.647], [3.481, 2.026, 21.888], [6.164, 8.146, 17.955], [10.139, 3.769, 22.377], [1.319, 1.792, 19.926], [8.872, 2.602, 16.818], [9.579, 3.941, 18.408], [6.654, 2.146, 19.893], [6.004, 9.018, 22.085], [5.866, 5.439, 18.306], [0.225, 3.977, 20.214], [3.48, 9.017, 21.892], [3.517, 3.768, 23.847], [8.726, 5.518, 21.892], [2.225, 5.518, 23.477], [1.838, 9.316, 17.881], [0.463, 5.534, 18.126], [9.123, 8.958, 19.741], [2.225, 9.017, 23.476], [9.555, 0.68, 17.246], [8.768, 0.271, 23.839], [8.766, 7.269, 23.85], [7.474, 9.017, 23.473], [10.437, 7.289, 20.31], [10.142, 0.269, 22.372], [6.326, 3.768, 23.898], [3.476, 5.518, 21.89], [7.476, 2.02, 23.469], [3.516, 7.268, 23.845], [4.892, 0.269, 22.374], [6.329, 0.271, 23.898], [1.076, 3.767, 23.904], [1.372, 5.97, 19.846], [7.474, 5.517, 23.475], [3.936, 9.328, 17.821], [4.302, 3.713, 18.388], [1.079, 0.27, 23.898], [1.076, 7.271, 23.908], [6.326, 7.269, 23.901], [5.81, 2.168, 18.026], [7.921, 7.289, 19.709], [8.514, 5.478, 17.095], [4.888, 3.768, 22.373], [8.728, 9.015, 21.89], [1.682, 7.647, 16.467], [7.684, 7.888, 15.676], [0.754, 2.021, 22.085], [4.889, 7.267, 22.374], [10.065, 0.194, 20.332], [4.28, 7.293, 18.5], [6.538, 4.667, 15.459], [2.022, 0.12, 19.341], [4.501, 6.69, 16.436], [6.306, 10.327, 16.018], [8.871, 4.102, 15.156], [2.346, 7.684, 19.2], [7.995, 10.438, 18.499], [3.928, 8.498, 14.572], [5.683, 2.638, 15.402], [10.04, 7.046, 16.585], [0.402, 5.2, 15.456], [9.938, 2.837, 13.417], [6.141, 4.816, 12.675], [0.014, 2.109, 18.471], [1.554, 4.001, 13.329], [2.427, 5.541, 16.377], [0.65, 0.165, 14.036], [5.724, 0.375, 20.012]]}, "structure_after_r2SCAN": {"cell_angstrom": [10.5, 10.5, 29.0], "elements": "Si Si O O Si O O Si O Si Si Si O O O O Si Si O O O O Si O O O O O Si O Si O O O O O Si O Si O Si O O O O O O O O O Si O Si Si Si Si O Si O O O O O Si Si O O O O O O Si O Hf O Hf O O O O O O O O O Hf O Hf Hf O O O O O O Hf Hf O Hf Hf O O O O O O Hf Hf O Hf Hf Hf O O Hf O Hf O O Hf O Hf O O Hf Hf O Hf O O O O O O Hf O O O O Hf O Hf O O O O Y O O Tl Y Y O O Tl O Tl Y Tl O", "tags": "0110000100011010001011010101101001010110101110000001011100011110110101012221211111212112122112121111211222211121222122222222121122211122112211111111111111111111", "positions_angstrom": [[4.136, 7.156, 6.291], [7.373, 10.187, 11.957], [7.926, 2.859, 11.256], [8.192, 3.64, 8.61], [0.783, 10.255, 5.943], [3.46, 0.611, 8.975], [5.888, 6.121, 8.51], [3.809, 6.595, 11.601], [10.328, 5.417, 7.888], [1.398, 2.364, 6.437], [1.23, 7.497, 5.862], [7.602, 9.306, 14.924], [7.863, 9.382, 10.62], [1.045, 3.868, 6.013], [2.523, 2.869, 9.951], [9.166, 0.664, 8.808], [3.33, 0.616, 7.368], [4.938, 7.411, 8.907], [4.397, 6.43, 13.058], [4.761, 0.127, 6.829], [4.808, 2.153, 13.37], [8.553, 5.304, 13.382], [5.347, 4.935, 7.488], [3.378, 0.909, 11.549], [4.253, 4.158, 8.397], [7.162, 9.342, 13.33], [7.31, 9.97, 7.044], [1.193, 6.56, 9.921], [9.014, 8.263, 10.57], [4.71, 5.647, 6.172], [8.805, 3.592, 10.106], [0.608, 2.029, 7.818], [0.932, 1.259, 5.308], [1.098, 0.654, 10.07], [3.703, 7.352, 7.85], [3.54, 5.138, 10.837], [5.804, 9.42, 7.112], [4.946, 2.834, 10.724], [9.178, 5.876, 12.074], [8.168, 1.87, 6.663], [0.005, 1.482, 9.202], [9.794, 10.191, 6.54], [8.705, 0.589, 12.219], [6.041, 0.538, 11.602], [2.483, 7.559, 11.867], [0.265, 6.257, 5.419], [1.03, 7.616, 7.492], [5.348, 8.243, 6.044], [2.071, 10.156, 6.962], [5.714, 8.797, 8.616], [7.937, 3.423, 7.036], [10.183, 2.767, 10.089], [8.584, 0.428, 7.286], [2.607, 1.246, 10.174], [3.86, 3.804, 9.956], [1.007, 7.302, 11.355], [6.418, 3.913, 6.859], [10.377, 4.962, 6.326], [2.784, 7.264, 5.434], [4.628, 7.427, 10.474], [0.023, 8.601, 11.209], [9.165, 5.04, 10.68], [7.577, 2.333, 13.854], [0.256, 6.779, 8.657], [4.845, 1.62, 11.876], [8.389, 7.201, 11.611], [2.973, 2.084, 6.738], [9.414, 7.629, 9.121], [0.846, 8.879, 5.092], [0.26, 6.258, 12.352], [8.918, 4.305, 6.081], [8.576, 2.153, 12.61], [3.68, 0.012, 23.486], [10.3, 7.01, 22.023], [6.166, 1.761, 21.723], [7.035, 5.484, 19.738], [6.164, 5.26, 21.73], [3.318, 5.218, 18.255], [8.099, 3.598, 19.206], [5.347, 6.746, 19.942], [2.944, 2.63, 18.885], [9.012, 10.068, 15.219], [0.915, 8.758, 21.73], [4.052, 3.458, 16.166], [0.913, 5.261, 21.736], [6.717, 6.108, 16.277], [5.579, 3.425, 19.933], [2.387, 1.761, 23.115], [6.012, 9.835, 17.765], [8.929, 3.509, 23.491], [8.89, 1.766, 21.527], [10.329, 8.632, 17.681], [1.073, -0.052, 16.298], [3.642, 1.768, 21.531], [6.323, 7.923, 17.651], [10.3, 3.51, 22.02], [1.484, 1.545, 19.591], [8.98, 2.35, 16.563], [9.754, 3.694, 18.089], [6.83, 1.89, 19.572], [6.165, 8.759, 21.727], [6.024, 5.211, 17.992], [0.372, 3.718, 19.875], [3.641, 8.758, 21.534], [3.678, 3.51, 23.489], [8.887, 5.259, 21.534], [2.386, 5.259, 23.119], [1.993, 9.077, 17.546], [0.653, 5.279, 17.784], [9.27, 8.699, 19.396], [2.386, 8.759, 23.118], [9.731, 0.422, 16.961], [8.929, 0.013, 23.481], [8.927, 7.01, 23.493], [7.635, 8.759, 23.115], [10.605, 7.043, 19.95], [10.303, 0.011, 22.014], [6.488, 3.509, 23.54], [3.637, 5.259, 21.533], [7.637, 1.761, 23.111], [3.677, 7.009, 23.488], [5.053, 0.011, 22.016], [6.49, 0.012, 23.541], [1.237, 3.509, 23.547], [1.538, 5.719, 19.507], [7.635, 5.259, 23.118], [4.085, 9.101, 17.485], [4.458, 3.5, 18.109], [1.24, 0.011, 23.541], [1.237, 7.012, 23.55], [6.487, 7.011, 23.543], [5.951, 1.91, 17.716], [8.092, 7.017, 19.353], [8.679, 5.274, 16.794], [5.049, 3.51, 22.015], [8.889, 8.756, 21.532], [1.84, 7.4, 16.108], [7.794, 7.722, 15.363], [0.915, 1.762, 21.727], [5.05, 7.008, 22.017], [10.245, -0.06, 19.962], [4.439, 7.065, 18.185], [6.664, 4.424, 15.242], [2.203, -0.107, 18.982], [4.654, 6.47, 16.148], [6.443, 10.158, 15.758], [8.995, 3.859, 14.93], [2.485, 7.446, 18.841], [8.142, 10.207, 18.208], [3.963, 8.406, 14.504], [5.845, 2.367, 15.274], [10.214, 6.807, 16.231], [0.562, 4.924, 15.152], [9.989, 2.712, 13.145], [6.155, 4.738, 12.645], [0.241, 1.888, 18.091], [1.632, 3.812, 13.047], [2.584, 5.278, 16.068], [0.737, 0.027, 13.72], [5.862, 0.135, 19.707]]}, "run_times": ["melt and quench of 2 cells with the learned potential PET-MAD, 64 runs (160 atoms): 2,143 to 5,660 s each on 4 vCPUs (AMD EPYC, Intel Xeon).", "r²SCAN relaxation, 124 runs (160 atoms): 97 to 1,588 s each on 16 vCPUs (AMD EPYC, Intel Xeon).", "HSE06 single point, 4 runs (160 atoms): 531 to 1,010 s each on 16 vCPUs (AMD EPYC, Intel Xeon)."]}